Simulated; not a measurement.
{"formula": "Ca2TiVO6", "space_group": "P2_1/c", "property": "band gap", "method": {"name": "HSE06, without phonons or spin–orbit coupling", "program": "dft", "known_error": "In our tests on seven magnetic oxides of Ti or V, HSE06's gap was 0.9 to 2.2 eV wider than the measured one."}, "notes": ["The least direct gap is taken within one spin.", "HSE06 can hold up moments and open a false gap in a compound that is really a metal, as many with one d electron or a mixed valence are.", "Coordinates of k are in the reciprocal axes of the conventional cell.", "The remaining notes are on the crystal's structure and ground state.", "r²SCAN+U can choose the wrong magnetic order, or give one to a crystal that really has none.", "A U can give moments to a compound with one d electron that really has none, as it does the metal SrVO₃, and VO₂, whose ions really pair."], "structure": {"cell": {"a": 5.338, "b": 5.386, "c": 9.305, "beta": 124.91}, "sites": [["Ca", "4e", 0.2422, 0.0391, 0.749], ["Ti", "2a", 0, 0, 0], ["V", "2d", 0.5, 0, 0.5], ["O", "4e", 0.1687, 0.2113, 0.461], ["O", "4e", 0.2622, 0.7181, 0.4633], ["O", "4e", 0.3209, 0.0178, 0.2488]], "relaxed_in": "r²SCAN+U (U = 1.4 eV on Ti and 1 eV on V)", "starting_structure": "a calculated one from the Alexandria database"}, "values": {"band_gap_eV": 2.09, "gap_type": "indirect", "valence_top_at": "zone-boundary point k = (0.5, 0, 0)", "conduction_bottom_at": "Γ", "least_direct_gap_eV": 2.18, "least_direct_gap_at": "zone-boundary point k = (0, 0, 0.5)", "sizes_of_the_largest_moments_within_atomic_spheres_μB": {"V": 0.78}}, "ground_state": {"method": "r²SCAN+U", "program": "dft", "energy_above_hull_meV_per_atom": 7, "band_gap_eV": 0.62, "magnetic_order": "ferromagnetic"}, "notes_on_the_results": {"notes": ["Both edges belong to the majority spin."]}, "run_times": {"this_property": ["HSE06 single point with band energies (20 atoms, 36 k-points, bands at 7 k-points, spin-polarised): 89 s on 16 vCPUs (AMD EPYC)."]}}